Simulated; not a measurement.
{"film": "amorphous In–Ga–Zn oxide (In:Ga:Zn = 3:1:2)", "defect": "an oxygen vacancy", "series": "Oxygen vacancies in amorphous In–Ga–Zn oxide (In:Ga:Zn = 3:1:2), from site to site", "method": "Plane-wave PAW DFT in our DFT code, at the one k-point (¼, ¼, ¼) and at the film's own fixed lattice. r²SCAN found the structures, with the middle of a smooth cutoff at 330 eV in the searches and then at 540 eV. HSE06, DD-PBE0 and HISS are single points at those structures, at 510 eV. DD-PBE0 has 1/ε∞ = 0.26 of exact exchange, by the film's calculated ε∞, and HISS is a double range-separated hybrid. An even number of electrons was relaxed without spin, and then tested for a lower magnetic state in r²SCAN, but in the hybrids only at saddles with a narrow gap. \"HSE06, relaxed\" is no single point, but has each structure converged again in HSE06. At each charge DFT relaxed starting structures about the site, and for a full shell that stayed there a learned potential proposed more. The lowest form at the site was taken, which needn't be the lowest in the cell. Where hops were searched, it then settled, step by step, into any lower minimum that it reaches with its electrons kept, either over less than 0.2 eV or, if that minimum is no hop away, by a way no higher than its lowest hop. Values are for the settled form unless they say otherwise. A vacancy lies at that O site of the perfect film which is left over when all O are matched to those by the least movement, so it can move while trapped electrons stay on some of the same metals. An ionised one often settles at another site, and its main level then includes that move. Annealing, which wasn't done, would let an ionised one find lower sites and the glass close up further about it, and so raise its levels. A formation energy has the Fermi level at the conduction edge, counts O from ½O₂ and H from ½H₂ at rest, and has Kumagai and Oba's correction for a charge's images. A level (q/q′) is the Fermi level at which those charges tie. Levels are counted from the same method's conduction edge in the perfect cell, with its atoms at rest, so a negative one is in the gap and a positive one in the band. That edge is at Γ, from a 2×2×2 mesh. Electrons that spread over more than a quarter of the atoms are the band's, and give no value. Atoms' shares and charges, lengths and harmonic wavenumbers are r²SCAN's. A free energy adds the ideal gas and three modes for each atom that comes or goes, and no other change in the film's vibrations or edges. To see whether the glass itself had relaxed, each full shell's form was undone, with any missing O put back in the best of up to 25 holes. A form one hop away wasn't, and may include such a gain. It's the end of one of the lowest few hops, and others may end lower. In, Ga and Zn count as bonded to O within 2.65, 2.35 and 2.5 Å, and to H within 2.45, 2.2 and 2.25. A bond to O is broken or made if it passes that by 0.15 Å on both sides. Coordinates are in Å from the O, the vacant site, the H or the middle of two H.", "film's_making": "The film is modelled by 7 cubic, periodic and stoichiometric cells of 168 atoms, with no surface and no hydrogen of their own. A learned potential cooled each from a melt, at 10 K/ps from 1,900 to 700 K, at no pressure. 1 more of this film's cells was dropped for beginning to crystallise. r²SCAN relaxed the cells to zero pressure, though a cube keeps a shear stress of about 1 GPa, and aged them: it put a vacancy (neutral, and +2) or a proton at each O, or a hydride beside each metal atom, relaxed, undid that and relaxed again, and kept any form that was over 0.04 eV lower with no O–O or metal–metal bond. A wider search can still find lower ones. A sputtered or ALD film isn't made so, and its structure may differ.", "known_errors": "At 34 sites r²SCAN's search was repeated with twice the effort and another seed. Of their 60 forms, 49 kept their energy within 0.05 eV. Seven came out lower, by up to 0.4 eV (about 30% of r²SCAN's gap), and four higher, by up to 0.75. Forms in five compositions were relaxed again in cells eight times as large, in r²SCAN at the lower cutoff and with no new search. Some bare vacancies then gave their electrons to the band, and fell by 0.4 to 1.5 eV (30% of r²SCAN's gap or more), so the small cell can hold forms that a film wouldn't. They were all three neutral ones whose filled level lay within 0.3 eV of the conduction edge, three of 13 from there to 0.7, and seven of nine at +1 within 0.6, but none of 13 deeper forms. With electrons kept at the defect, 39 levels moved by 0.05 eV (root mean square; 4% of that gap), and 81 formation energies by 0.06, but 20 others, in which more than five atoms move over 0.5 Å, by 0.18 (15%). At the same structures, 16 r²SCAN levels differed in VASP by 0.04 eV, and 40 formation energies by 0.07 (root mean squares; 3 and 5% of the gap). From each method's conduction edge, 29 levels lay on average 0.57 eV higher in r²SCAN than in the RPA with G₀W₀'s edge, and 0.40 higher in HSE06 (19 and 14% of G₀W₀'s gap). DD-PBE0's and HISS's differed from the RPA's by 2 and 5% of it (root mean squares), though their gaps are 17% wider. Where the ionised vacancy barely stays at its site, how far it settles depends on the search. ", "lab_check": "We found no measured thermodynamic level or formation energy of this defect in an amorphous film, so those and their trends with composition are unchecked. In crystalline ZnO, each method makes the vacancy deep, with no stable +1 charge, as is observed. Its filled level's depth there was 32% (1.0 eV) less than its absorption peak's energy in HSE06, which misses our bar of 0.8 eV, and 9 to 11% less in DD-PBE0 and HISS. With no bar set, 53 neutral vacancies' filled levels in amorphous InGaZnO₄ were compared with the mean optical depths of states in two sorts of transistor, which were put down to vacancies only by comparison with DFT. On average HSE06's were 17 and 31% too shallow, DD-PBE0's 36 and 13% too deep, and HISS's within 15%. HSE06's gap of amorphous InGaZnO₄ is 21% under measured ones, and DD-PBE0's and HISS's are 8 to 9% over.", "cell": {"atoms": "In36 Ga12 Zn24 O96", "side_Å": 12.87, "film's_density_g/cm³": 6.19}, "site": "cell 2, site 140 (InGa2Zn), an O that was chosen at random, apart from its cell's others", "that_O_in_the_perfect_film": {"its_metals_(and_how_many_O_each_has)": "Ga at 1.90 Å (4 O), Zn at 1.99 Å (4 O), Ga at 2.11 Å (5 O), In at 2.11 Å (6 O)", "Bader_charge_e": -1.29, "electron's_potential_energy_over_the_mean_at_O_eV": -0.39, "atoms_within_3.5_Å_xyz": "O 0.00 0.00 0.00; Ga -0.51 1.66 -0.76; Zn 0.20 0.06 1.98; Ga 1.70 -0.48 -1.14; In -0.79 -1.86 -0.59; O 2.05 1.30 -0.90; O 1.66 -2.09 -0.31; O 0.38 -0.94 -2.50; O -2.28 1.52 -0.40; O 0.11 3.02 0.34; O -1.34 -1.08 2.51; O -0.36 2.16 -2.53; O 0.94 1.63 2.85"}, "cell's_gap_eV": {"r²SCAN": 1.08, "HSE06": 2.16, "DD-PBE0": 2.94, "HISS": 3.06, "HSE06, relaxed": 2.2}, "calculated_static_permittivity_in_the_correction": 13.9, "charges": [{"charge": "+2", "starting_structures": "30, of which 4 went to another place or bonding", "has_settled_at_another_O_site": {"its_metals_(and_how_many_O_each_has)": "Ga at 1.81 Å (5 O), Zn at 2.01 Å (4 O), In at 2.09 Å (6 O), In at 2.48 Å (6 O)", "Bader_charge_e": -1.32, "electron's_potential_energy_over_the_mean_at_O_eV": 0.13}, "from_the_chosen_site_Å": 2.69, "film's_change": {"furthest_move": "O by 1.50 Å", "move_over_0.5_Å": "4 O, 2 Zn and 1 Ga", "bonds_broken": "3 In–O and 3 Zn–O", "bonds_made": "1 In–O, 2 Ga–O and 3 Zn–O"}, "atoms_within_3.5_Å_xyz": "O -0.76 1.08 0.66; In -0.06 -0.79 1.78; Ga 0.07 1.77 -0.82; O 0.59 -2.28 0.35; O -1.97 -1.28 0.98; In -2.55 0.37 -0.26; O 1.69 1.32 -1.60; O -1.41 1.31 -1.98; O 0.22 -1.24 -2.58; In -1.13 -2.57 -0.85; O 2.07 1.72 1.43; Zn 2.97 1.09 -0.12; O -2.61 -1.31 -1.67; O 3.24 -0.92 0.20; Zn 2.31 -2.44 -0.55; Zn -1.32 2.08 2.35; Zn 1.83 -0.14 -2.88; O -0.21 0.65 3.38", "formation_energy_eV": {"r²SCAN": 1.97, "HSE06": 2.05, "DD-PBE0": 2.76, "HISS": 3.14, "HSE06, relaxed": 2.17}, "of_which_the_images'_correction_in_r²SCAN_eV": 0.34, "a_lower_form_one_hop_away": {"hop": "the vacancy moves", "barrier_in_r²SCAN_eV": 0.89, "formation_energy_eV": {"r²SCAN": 1.31, "HSE06": 1.52, "DD-PBE0": 2.23, "HISS": 2.74, "HSE06, relaxed": 1.66}}, "formation_energy_at_the_chosen_site,_before_it_settles_eV": {"r²SCAN": 2.07, "HSE06": 2.32, "DD-PBE0": 3.04, "HISS": 3.57, "HSE06, relaxed": 2.41}}, {"charge": "+1", "starting_structures": "5, of which 4 gave electrons to the conduction band", "trapped_electrons": {"of_the_highest_filled_level": "In with 3 O has 28% (and gains 0.46 e)"}, "film's_change": {"furthest_move": "Zn by 1.36 Å", "move_over_0.5_Å": "2 Zn, 2 O and 1 In", "bonds_broken": "5 In–O and 2 Zn–O", "bonds_made": "1 In–O, 1 Ga–O and 3 Zn–O"}, "trapped_electrons'_Kohn–Sham_level_eV": {"r²SCAN": -0.1, "HSE06": -0.48, "DD-PBE0": -1.17, "HISS": -0.94, "HSE06, relaxed": -0.66}, "formation_energy_eV": {"r²SCAN": 3.68, "HSE06": 3.6, "DD-PBE0": 3.97, "HISS": 4.25, "HSE06, relaxed": 3.68}, "of_which_the_images'_correction_in_r²SCAN_eV": 0.12}, {"charge": "0", "starting_structures": "33, of which 12 gave electrons to the conduction band", "trapped_electrons": {"of_the_highest_filled_level": "In with 3 O has 24% (and gains 0.83 e), Zn with 4 O has 8% (and gains 0.19 e)", "closest_of_those_metals": "In–Zn at 2.75 Å, against 3.36 in the perfect film"}, "film's_change": {"furthest_move": "In by 0.81 Å", "move_over_0.5_Å": "1 In, 1 Zn and 1 O", "bonds_broken": "4 In–O and 1 Zn–O", "bonds_made": "1 In–O and 1 Ga–O"}, "atoms_within_3.5_Å_xyz": "In -0.99 -1.38 0.07; Ga -0.33 1.78 -0.90; Zn 0.22 0.09 2.05; O 1.52 1.16 -0.81; Ga 1.67 -0.63 -1.30; O -2.06 1.36 -0.44; O 0.42 -0.86 -2.64; O 1.94 -2.07 -0.27; O -1.40 -1.14 2.41; O 0.12 3.12 0.32; O 0.98 1.66 2.83; O -1.73 1.52 2.58; O 1.37 -1.39 2.89", "trapped_electrons'_Kohn–Sham_level_eV": {"r²SCAN": -0.14, "HSE06": -0.59, "DD-PBE0": -1.28, "HISS": -0.98, "HSE06, relaxed": -0.78}, "formation_energy_eV": {"r²SCAN": 3.92, "HSE06": 3.64, "DD-PBE0": 3.68, "HISS": 4.03, "HSE06, relaxed": 3.66}}], "level_(+2/0)_from_the_conduction_edge_eV": {"r²SCAN": 0.97, "HSE06": 0.8, "DD-PBE0": 0.46, "HISS": 0.44, "HSE06, relaxed": 0.75}, "that_level_with_the_lower_forms_one_hop_away_eV": {"r²SCAN": 1.31, "HSE06": 1.06, "DD-PBE0": 0.72, "HISS": 0.64, "HSE06, relaxed": 1.0}, "stable_charge_at_the_conduction_edge,_before_any_hop": {"r²SCAN": "+2", "HSE06": "+2", "DD-PBE0": "+2", "HISS": "+2", "HSE06, relaxed": "+2"}, "those_methods_agree_on_it": true, "levels_with_every_charge_at_the_chosen_site_eV": {"(+2/0)": {"r²SCAN": 0.92, "HSE06": 0.66, "DD-PBE0": 0.32, "HISS": 0.23, "HSE06, relaxed": 0.62}, "(+2/+1)": {"r²SCAN": 1.61, "HSE06": 1.28, "DD-PBE0": 0.93, "HISS": 0.68, "HSE06, relaxed": 1.26}, "(+1/0)": {"r²SCAN": 0.24, "HSE06": 0.04, "DD-PBE0": -0.29, "HISS": -0.22, "HSE06, relaxed": -0.02}}, "correlation_energy_U_there,_the_second_electron's_level_less_the_first's_eV": {"r²SCAN": -1.37, "HSE06": -1.24, "DD-PBE0": -1.23, "HISS": -0.9, "HSE06, relaxed": -1.28}, "notes": ["At charge +2, the film doesn't go back once the defect is undone, but in r²SCAN stays 0.19 eV over where it began.", "At charge +1, in r²SCAN and HSE06, the highest filled level lies over the conduction edge or within 0.6 eV of it, so in a larger cell the band may take its electrons.", "At charge 0, in r²SCAN, the highest filled level lies over the conduction edge or within 0.3 eV of it, so in a larger cell the band may take its electrons.", "At charge 0, r²SCAN's search found a way under 0.2 eV high on which it gives electrons to the conduction band."], "note_on_the_runs": "A run of rough relaxations has up to four, with the time of all and the steps of the longest.", "run_times": ["rough r²SCAN relaxations of a search, in our DFT code, 35 runs (167 to 168 atoms): 39 to 1,094 s each on 8 vCPUs (AMD EPYC).", "relaxations with a learned potential, and not DFT, 2 runs (167 atoms): 7 to 8 s each on one shared H100.", "r²SCAN relaxation and single point, in our DFT code, 6 runs (167 to 168 atoms): 182 to 395 s each on 8 vCPUs (AMD EPYC, Intel Xeon).", "single points in HSE06, DD-PBE0, HISS, with the search for lower states, in our DFT code, 2 runs (167 atoms): 42 to 108 s each on one H100.", "HSE06 relaxation and single point, in our DFT code, 2 runs (167 atoms): 35 to 59 s each on one H100.", "rough r²SCAN relaxations of a search, in our DFT code, 9 runs (167 to 168 atoms): 139 to 1,681 s each on 4 vCPUs (AMD EPYC, Intel Xeon).", "single points in HSE06, DD-PBE0, HISS, with the search for lower states, in our DFT code, 3 runs (167 to 168 atoms): 38 to 58 s each on one H200.", "HSE06 relaxation and single point, in our DFT code, 3 runs (167 to 168 atoms): 25 to 33 s each on one H200.", "the molecule O₂ in each method, in our DFT code (2 atoms): 46 s on one H200.", "r²SCAN force constants by finite differences, in our DFT code (168 atoms): 259 s on 8 vCPUs (AMD EPYC).", "single points in r²SCAN, HSE06, DD-PBE0, HISS, with the search for lower states, in our DFT code (168 atoms): 122 s on one H200.", "single points in HSE06, with the search for lower states, in our DFT code (168 atoms): 47 s on one H200."]}